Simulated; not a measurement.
{"formula": "C16H10FNOS", "space_group": "P-1", "property": "band gap", "method": {"name": "HSE06, without phonons or spin–orbit coupling, but for the values that name the coupling", "program": "dft", "known_error": ""}, "notes": ["HSE06's band edges were sought on its k-mesh, at points where the ground state's bands lie at or near their edges, and where its own levels pointed to a narrower gap. So a place that symmetry doesn't fix is usually taken from those bands, and is only rough.", "Coordinates of k are in the reciprocal axes of the conventional cell."], "values": {"band_gap_eV": 3.2, "gap_type": "indirect", "valence_top_at": "zone-boundary point k = (0, 0, 0.5)", "conduction_bottom_at": "near k = (0.09, 0.49, −0.22)", "least_direct_gap_eV": 3.33, "least_direct_gap_at": "zone-boundary point k = (0, 0.5, −0.5)", "band_gap_with_spin_orbit_eV": 3.2}, "structure": {"cell": {"a": 8.699, "b": 8.951, "c": 9.411, "alpha": 86.97, "beta": 75.43, "gamma": 66.29}, "sites": [["C", "2i", 0.033, 0.0985, 0.3017], ["C", "2i", 0.047, 0.1681, 0.4249], ["C", "2i", 0.0978, 0.6784, 0.5063], ["C", "2i", 0.1038, 0.6107, 0.3676], ["C", "2i", 0.1625, 0.9532, 0.2339], ["C", "2i", 0.1947, 0.0897, 0.4785], ["C", "2i", 0.2113, 0.5331, 0.0406], ["C", "2i", 0.2137, 0.481, 0.9035], ["C", "2i", 0.2458, 0.4824, 0.2937], ["C", "2i", 0.2565, 0.3166, 0.879], ["C", "2i", 0.2546, 0.4214, 0.1488], ["C", "2i", 0.2985, 0.2022, 0.983], ["C", "2i", 0.2994, 0.2558, 0.1181], ["C", "2i", 0.3086, 0.8753, 0.2882], ["C", "2i", 0.3251, 0.9444, 0.4097], ["C", "2i", 0.427, 0.7365, 0.7665], ["H", "2i", -0.0045, 0.662, 0.3181], ["H", "2i", 0.0814, 0.8411, 0.7394], ["H", "2i", 0.1509, 0.9023, 0.1372], ["H", "2i", 0.2092, 0.1401, 0.5737], ["H", "2i", 0.1791, 0.6611, 0.0624], ["H", "2i", 0.1846, 0.5641, 0.8166], ["H", "2i", 0.3282, 0.0753, 0.958], ["H", "2i", 0.3319, 0.1685, 0.2012], ["H", "2i", 0.4091, 0.7605, 0.2363], ["H", "2i", 0.4393, 0.8843, 0.4513], ["O", "2i", 0.2191, 0.6068, 0.5651], ["N", "2i", 0.3087, 0.8316, 0.849], ["S", "2i", 0.4244, 0.3958, 0.3745], ["F", "2i", 0.2603, 0.2642, 0.7456]], "relaxed_in": "r²SCAN+rVV10", "starting_structure": "a measured one from the Crystallography Open Database"}, "ground_state": {"method": "r²SCAN+rVV10", "program": "dft", "energy_above_hull_meV_per_atom": 300, "band_gap_eV": 2.49, "magnetic_order": "none"}, "notes_on_the_results": {"notes": ["Spin–orbit coupling doesn't change the gap in r²SCAN on this structure, and so is taken not to change HSE06's.", "The remaining notes are on the crystal's structure and ground state.", "Its volume ends 9% smaller than in the measured structure from which it began. The calculation leaves out thermal and zero-point expansion."]}, "run_times": {"this_property": ["HSE06 single point with band energies (60 atoms, 18 k-points, bands at 7 k-points): 49 s on 32 vCPUs (Intel Xeon).", "r²SCAN single point, 2 runs (60 atoms): 7 s (18 k-points) and 21 s (75 k-points) on 16 vCPUs (AMD EPYC).", "r²SCAN single point with band energies, 3 runs (60 atoms, 18 k-points): from 9 s (bands at 15 k-points) to 19 s (bands at 45 k-points) on 16 vCPUs (AMD EPYC), summing to 47 s.", "r²SCAN+SOC single point with band energies (60 atoms, 18 k-points, with a search for the band edges over many further k-points): 20 s on 16 vCPUs (AMD EPYC).", "Together these used 51 vCPU-minutes.", "Of these, the runs added for a study of the band edges with spin–orbit coupling (methods run: r²SCAN, r²SCAN+SOC) used 25 vCPU-minutes.", "A calculation may also rest on runs that weren't added for it."]}}